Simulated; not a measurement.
{"formula": "Ca16Mg12Al", "space_group": "Cm", "property": "Bader charges", "method": {"name": "r²SCAN, with Bader's analysis of the density", "program": "our DFT code", "known_error": "In our tests on over 100 crystals, our DFT code's and VASP's mean charges of an element differed by 0.01 e in the median, and by about 0.3 e at most, in perchlorates, where our DFT code's match a calculation with all the electrons."}, "notes": ["Sites are numbered by element in the order of the structure's list, and are given only where an element's atoms differ by 0.05 e or more.", "A Bader charge is not an oxidation state: in a salt it's usually smaller, and in an alloy it also counts how the atoms share the space.", "Our own script averages the atoms' charges, and gives any maximum of the density on a bond between two like atoms of a non-metal or metalloid to those atoms.", "Electrons between the atoms, as in an electride, count as an atom's unless the density has a maximum there."], "structure": {"cell": {"a": 12.353, "b": 17.068, "c": 10.708, "beta": 123.91}, "sites": [["Ca", "2a", 0, 0, 0], ["Ca", "2a", 0.0132, 0, 0.3518], ["Ca", "2a", 0.2995, 0, 0.0368], ["Ca", "2a", 0.3891, 0, 0.6596], ["Ca", "4b", 0.0314, 0.3076, 0.6544], ["Ca", "4b", 0.0534, 0.3833, 0.3616], ["Ca", "4b", 0.2079, 0.2056, 0.0233], ["Ca", "4b", 0.3303, 0.3225, 0.3472], ["Ca", "4b", 0.3561, 0.3441, 0.7507], ["Ca", "4b", 0.4475, 0.1488, 0.9384], ["Mg", "2a", 0.6533, 0, 0.171], ["Mg", "2a", 0.8391, 0, 0.5409], ["Mg", "4b", 0.0016, 0.1885, 0.1603], ["Mg", "4b", 0.1047, 0.0947, 0.6981], ["Mg", "4b", 0.1915, 0.1872, 0.5156], ["Mg", "4b", 0.2364, 0.4104, 0.9765], ["Mg", "4b", 0.26, 0.0943, 0.3179], ["Al", "2a", 0.6752, 0, 0.6867]], "relaxed_in": "r²SCAN", "starting_structure": "a calculated one from the Alexandria database"}, "values": {"mean_charges_e": {"Ca": 1.11, "Mg": -1.26, "Al": -2.76}, "charges_of_unlike_sites_e": {"Ca1": 1.14, "Ca2": 1.25, "Ca3": 0.94, "Ca4": 1.19, "Ca5": 1.07, "Ca6": 1.15, "Ca7": 1.08, "Ca8": 1.17, "Ca9": 1.12, "Ca10": 1.06, "Mg1": -1.51, "Mg2": -0.52, "Mg3": -1.38, "Mg4": -1.51, "Mg5": -1.25, "Mg6": -0.94, "Mg7": -1.44}, "mean_basin_volumes_Å3": {"Ca": 20.3, "Mg": 46.1, "Al": 58.5}}, "ground_state": {"method": "r²SCAN", "program": "our DFT code", "energy_above_hull_meV_per_atom": 63, "magnetic_order": "none"}, "run_times": {"this_property": ["Our DFT code, r²SCAN single point with Bader charges (29 atoms, 96 k-points): 93 s on 16 vCPUs (Intel Xeon)."]}}